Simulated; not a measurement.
{"formula": "Bi(SO4)F", "space_group": "C2/m", "property": "electronic permittivity and Born charges", "method": {"name": "HSE06 perturbation theory, with the ions held, on the structure from r²SCAN", "program": "dft", "known_error": "In our tests of HSE06 on 19 crystals without moments, the electronic permittivity was typically 2% from the measured one, and at worst 35% too low."}, "notes": ["The indices and the reflectance, at normal incidence, hold well below the gap and above the vibrations, and the polarisability is by Clausius and Mossotti's relation. A single permittivity is a mean over directions, and the single index and the reflectance follow from the mean electronic permittivity. The principal indices are listed lowest first, and the birefringence is their spread.", "Tensors have x along a and y in the plane of a and b, and a Born tensor is that of the atom at its site's listed position, with a row for each direction of the field. An element's sites are numbered in the structure's order.", "The structure's stability wasn't tested in HSE06.", "The values leave out spin–orbit coupling.", "The remaining notes are on the crystal's structure and ground state.", "With spin–orbit coupling a gap in r²SCAN is usually too narrow, so it needn't be nearer the real one than the gap without."], "caution": "The crystal's structure or ground state is in some doubt; see the notes after the results.", "values": {"electronic_permittivity": 3.05, "refractive_index": 1.75, "principal_refractive_indices": [1.724, 1.745, 1.77], "birefringence": 0.046, "reflectance_below_the_gap": 0.074, "electronic_polarisability_Å3_per_formula_unit": 9.96, "electronic_permittivity_tensor": [[2.97, 0, -0.01], [0, 3.13, 0], [-0.01, 0, 3.05]], "born_charges_e": [{"site": "Bi", "mean": 4.84, "tensor": [[4.91, 0, 0.37], [0, 4.98, 0], [0.06, 0, 4.64]]}, {"site": "S", "mean": 4.32, "tensor": [[4.15, 0, -0.66], [0, 4.02, 0], [0.49, 0, 4.8]]}, {"site": "O1", "mean": -1.86, "tensor": [[-0.99, 0, -0.23], [0, -0.85, 0], [-0.63, 0, -3.73]]}, {"site": "O2", "mean": -1.64, "tensor": [[-3.05, 0, -0.14], [0, -0.81, 0], [-0.35, 0, -1.06]]}, {"site": "O3", "mean": -2.14, "tensor": [[-1.33, 0.46, 0.64], [0.56, -3.39, -0.63], [0.53, -0.61, -1.7]]}, {"site": "F", "mean": -1.39, "tensor": [[-2.35, 0, -0.64], [0, -0.56, 0], [-0.63, 0, -1.25]]}]}, "structure": {"cell": {"a": 9.209, "b": 7.071, "c": 6.586, "beta": 106.52}, "sites": [["Bi", "4i", 0.2072, 0, 0.1424], ["S", "4i", 0.3479, 0, 0.7253], ["O", "4i", 0.2408, 0, 0.5124], ["O", "4i", 0.4957, 0, 0.2784], ["O", "8j", 0.1849, 0.3339, 0.1517], ["F", "4i", 0.0233, 0, 0.8226]], "relaxed_in": "r²SCAN", "starting_structure": "a calculated one from the Alexandria database"}, "ground_state": {"method": "r²SCAN", "program": "dft", "energy_above_hull_meV_per_atom": 12, "magnetic_order": "none"}, "notes_on_the_results": {"notes": ["The remaining notes are on the crystal's structure and ground state.", "Another structure of this formula, one built by analogy with a form of YSO₄F, in space group Pnma, lies 9 meV per atom below the crystal.", "Without spin–orbit coupling, a wide gap in r²SCAN of an oxide of Bi is typically within about 10% of the measured edge of absorption."]}, "run_times": {"this_property": ["HSE06 single point (14 atoms, 12 k-points): 9 s on 16 vCPUs (AMD EPYC).", "HSE06 DFPT permittivity and Born charges with their ground state (14 atoms, 12 k-points, further k-points of its own for the field's response): 1.9 min on 16 vCPUs (AMD EPYC).", "Together these used 32 vCPU-minutes."]}}